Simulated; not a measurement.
{"formula": "Rb4RhO4", "space_group": "I4/m", "property": "altermagnetism and spin splitting", "method": {"name": "r²SCAN", "program": "dft", "known_error": "Its classing of a given order agreed with a second analysis for all 137 antiferromagnets in our tests, so it is as sure as the calculated order and structure."}, "notes": ["These values belong to the calculated collinear order, which may well not be the real one, and another order would have others.", "The remaining notes are on the crystal's structure and ground state.", "r²SCAN can choose the wrong magnetic order, or give one to a crystal that really has none."], "caution": "The crystal's structure or ground state is in some doubt; see the notes after the results.", "values": {"is_altermagnet": false, "largest_spin_moment_within_a_sphere_μB": 1.34}, "structure": {"cell": {"a": 8.199, "c": 5.6}, "sites": [["Rb", "8h", 0.2061, 0.4039, 0], ["Rh", "2a", 0, 0, 0], ["O", "8h", 0.0705, 0.777, 0]], "relaxed_in": "r²SCAN", "starting_structure": "a calculated one from the Alexandria database"}, "ground_state": {"method": "r²SCAN", "program": "dft", "energy_above_hull_meV_per_atom": 0, "magnetic_order": "antiferromagnetic"}, "notes_on_the_results": {"notes": ["In the calculated order, spins are opposed in all of the Rh–Rh pairs at 5.60 Å and in half at 6.44 Å. The real crystal's pattern can be another.", "It isn't an altermagnet, since a translation takes one spin's atoms to the other's, which makes the two spins' bands the same at every k-point. None of the orders that were searched is one.", "The remaining notes are on the crystal's structure and ground state.", "Without a U, the gap in r²SCAN of a compound with moments on an open d shell can be several times too narrow.", "The ground state leaves out spin–orbit coupling, which is strong on Rh, and can change or remove the moments, and with them the order and any gap."]}}